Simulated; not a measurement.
{"formula": "YAgSeS", "space_group": "Cmm2", "property": "Bader charges", "method": {"name": "r²SCAN, with Bader's analysis of the density", "program": "our DFT code", "known_error": "In our tests on over 100 crystals, our DFT code's and VASP's mean charges of an element differed by 0.01 e in the median, and by about 0.3 e at most, in perchlorates, where our DFT code's match a calculation with all the electrons."}, "notes": ["A Bader charge is not an oxidation state: in a salt it's usually smaller, and in an alloy it also counts how the atoms share the space.", "Our own script averages the atoms' charges, and gives any maximum of the density on a bond between two like atoms of a non-metal or metalloid to those atoms.", "The remaining notes are on the crystal's structure and ground state.", "r²SCAN puts Cu's and Ag's filled d levels too high, so such a compound's gap is typically 0.6 to 1.1 eV too narrow, and can close."], "structure": {"cell": {"a": 9.187, "b": 9.682, "c": 4.173}, "sites": [["Ag", "4c", 0.25, 0.25, 0], ["Y", "2a", 0, 0, 0.1797], ["Y", "2b", 0, 0.5, 0.7296], ["Se", "4e", 0, 0.2032, 0.6828], ["S", "4d", 0.3008, 0, 0.2236]], "relaxed_in": "r²SCAN", "starting_structure": "a calculated one from the Open Quantum Materials Database"}, "values": {"mean_charges_e": {"Ag": 0.31, "Y": 2.02, "Se": -1.11, "S": -1.22}, "mean_basin_volumes_Å3": {"Ag": 20.6, "Y": 14.7, "Se": 30.1, "S": 27.3}}, "ground_state": {"method": "r²SCAN", "program": "our DFT code", "energy_above_hull_meV_per_atom": 21, "magnetic_order": "none"}, "run_times": {"this_property": ["Our DFT code, r²SCAN single point with Bader charges (8 atoms, 192 k-points): 19 s on 4 vCPUs (AMD EPYC)."]}}